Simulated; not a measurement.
{"formula": "Co2Ga3", "space_group": "P-3m1", "property": "plasma frequency and Fermi velocity", "method": {"name": "r²SCAN", "program": "The DFT code and BoltzTraP2 26.3.1", "known_error": "In our tests on 28 metals, its plasma frequencies missed the measured ones by 13% in the median and were mostly too high, most of all in the magnets Fe and FeSn, at 1.7 and 2.6 times the measured."}, "notes": ["BoltzTraP2 interpolated the bands from 366 irreducible k-points. The sums over the Fermi surface are at 300 K, without spin–orbit coupling. The plasma frequency is Drude's, unscreened. All electrons are taken to have one mean free path λ, which isn't calculated. Correlations that make electrons heavier are left out.", "These are the figures of the magnetic order that is given, and can change much with that order.", "The remaining notes are on the crystal's structure and ground state.", "r²SCAN puts the magnetic metals Cr, Fe and Co too low in energy beside many of their compounds, so one that has been made can seem unstable, most of all where that element is among its competing phases.", "r²SCAN can give a metal moments that are too large, or that the real one lacks, and can choose the wrong order."], "caution": "The crystal's structure or ground state is in some doubt; see the notes after the results.", "values": {"plasma_frequency_eV": 4.74, "rms_fermi_velocity_1e5_m_per_s": 4.3, "resistivity_times_mean_free_path_1e-16_ohm_m2": 11.0, "lowest_plasma_frequency_eV": 4.08, "highest_plasma_frequency_eV": 5.03, "resistivity_times_mean_free_path_along_best_axis_1e-16_ohm_m2": 9.61, "resistivity_times_mean_free_path_along_worst_axis_1e-16_ohm_m2": 15.4, "spin_polarisation_of_current_percent": 43}, "structure": {"cell": {"a": 4.003, "c": 4.856}, "sites": [["Co", "2d", "1/3", "2/3", 0.1361], ["Ga", "1a", 0, 0, 0], ["Ga", "2d", "1/3", "2/3", 0.6363]], "relaxed_in": "r²SCAN", "starting_structure": "a calculated one from the Alexandria database"}, "ground_state": {"method": "r²SCAN", "program": "dft", "energy_above_hull_meV_per_atom": 33, "magnetic_order": "ferromagnetic", "kind_of_order_is_decided_in_this_method": false}, "notes_on_the_results": {"notes": ["The plasma frequency is 5.03 eV in the ab plane and 4.08 along c, with a root mean square of 4.74.", "The resistivity times λ is 9.61 × 10⁻¹⁶ Ω m² in the ab plane and 15.4 along c, with a harmonic mean of 11.0.", "The mean plasma frequency is 4.01 eV for the majority spin and 2.53 eV for the minority spin, which add in squares. In these sums the two spins have 0.18 and 0.45 states per eV and atom, with root-mean-square velocities of 6.82 and 2.72 × 10⁵ m/s. With one relaxation time, the current's spin polarisation is 43%, in favour of the majority spin.", "The remaining notes are on the crystal's structure and ground state.", "The magnetic order is undecided, since the lowest states are too close to rank with confidence."]}, "run_times": {"this_property": ["r²SCAN single point with band energies (5 atoms, 1,470 k-points, bands at 131 k-points, spin-polarised): 17 s on 4 vCPUs (AMD EPYC).", "r²SCAN single point with band energies, 2 runs (5 atoms, 1,470 k-points, spin-polarised): 11 s (bands at 320 k-points) and 14 s (bands at 366 k-points) on 16 vCPUs (AMD EPYC).", "BoltzTraP2, band interpolation and Boltzmann transport, 2 runs (5 atoms, 10 bands): 17 s (131 irreducible k-points) and 18 s (366 irreducible k-points) on 4 vCPUs (Intel Xeon).", "Together these used 10 vCPU-minutes."]}}